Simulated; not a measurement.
{"formula": "C5H6CdCl3N3O2", "space_group": "C2/c", "property": "spin–orbit splittings at the band edges", "method": {"name": "r²SCAN with spin–orbit coupling", "program": "dft", "known_error": "In our tests on 11 semiconductors with no atom heavier than tellurium, r²SCAN's split-off energies were typically 5% under the measured ones (in Carrier and Wei, arXiv:cond-mat/0403409), while its gaps are usually too narrow, and its spin splittings have had only one test against measurement (Sakano et al., arXiv:1205.3005)."}, "notes": ["The bands, and so the gap, were made self-consistent with spin–orbit coupling, with no atom moved.", "The crystal has an inversion, which with time reversal keeps every level twofold, so no band's spins are split.", "The remaining notes are on the crystal's structure and ground state.", "The gap in r²SCAN+rVV10 is typically 20 to 30% too narrow, by our tests."], "values": {"r²SCAN_gap_without_the_coupling_eV": 2.56, "r²SCAN_gap_with_the_coupling_eV": 2.56, "valence_top_at": "Γ", "conduction_bottom_at": "Γ", "valence_spin_splitting_meV": 0, "valence_spin_splitting_coefficient_α_eV_Å": 0, "conduction_spin_splitting_meV": 0, "conduction_spin_splitting_coefficient_α_eV_Å": 0}, "structure": {"cell": {"a": 27.893, "b": 10.344, "c": 7.175, "beta": 95.75}, "sites": [["Cd", "8f", 0.0335, 0.1704, 0.4803], ["C", "8f", 0.1301, 0.3823, 1.0004], ["C", "8f", 0.1526, 0.1647, 0.9429], ["C", "8f", 0.1714, 0.4268, 0.9196], ["C", "8f", 0.1918, 0.2072, 0.8597], ["C", "8f", 0.2017, 0.34, 0.8491], ["O", "8f", 0.2078, 0.0002, 0.274], ["O", "8f", 0.2433, 0.3476, 0.2944], ["N", "8f", 0.0981, 0.46, 0.065], ["N", "8f", 0.1237, 0.252, 1.0112], ["N", "8f", 0.2207, 0.1136, 0.774], ["H", "8f", 0.0678, 0.4258, 0.1164], ["H", "8f", 0.0952, 0.2156, 0.0748], ["H", "8f", 0.1019, 0.4424, 0.5477], ["H", "8f", 0.1431, 0.0639, 0.9561], ["H", "8f", 0.1778, 0.4702, 0.4129], ["H", "8f", 0.233, 0.3727, 0.7843], ["Cl", "4e", 0, 0.3545, 0.25], ["Cl", "4e", 0, 0.7097, 0.25], ["Cl", "8f", 0.0519, 0.051, 0.1417], ["Cl", "8f", 0.1188, 0.2429, 0.4806]], "relaxed_in": "r²SCAN+rVV10", "starting_structure": "a measured one from the Crystallography Open Database"}, "ground_state": {"method": "r²SCAN+rVV10", "program": "dft", "energy_above_hull_meV_per_atom": 300, "magnetic_order": "none"}, "notes_on_the_results": {"notes": ["Without the coupling, neither edge is a threefold level that lies clear of the other bands, so no split-off energy is given.", "The remaining notes are on the crystal's structure and ground state.", "Its volume ends 5% smaller than in the measured structure from which it began. The calculation leaves out thermal and zero-point expansion."]}, "run_times": {"this_property": ["r²SCAN single point, 2 runs (80 atoms): 11 s (12 k-points) and 33 s (40 k-points) on 16 vCPUs (Intel Xeon).", "r²SCAN single point with band energies, 2 runs (80 atoms, 12 k-points): 19 s (bands at 5 k-points) and 36 s (bands at 33 k-points) on 16 vCPUs (Intel Xeon).", "r²SCAN+SOC single point with band energies (80 atoms, 12 k-points, with a search for the band edges over many further k-points): 65 s on 16 vCPUs (Intel Xeon).", "Together these used 44 vCPU-minutes."]}}